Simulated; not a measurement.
{"formula": "La2Rh3IrSi4", "space_group": "P-4m2", "property": "plasma frequency and Fermi velocity", "method": {"name": "r²SCAN", "program": "The DFT code and BoltzTraP2 26.3.1", "known_error": "In our tests on 28 metals, its plasma frequencies missed the measured ones by 13% in the median and were mostly too high, most of all in the magnets Fe and FeSn, at 1.7 and 2.6 times the measured."}, "notes": ["BoltzTraP2 interpolated the bands from 126 irreducible k-points. The sums over the Fermi surface are at 300 K, without spin–orbit coupling. The plasma frequency is Drude's, unscreened. All electrons are taken to have one mean free path λ, which isn't calculated. Correlations that make electrons heavier are left out."], "structure": {"cell": {"a": 4.193, "c": 9.984}, "sites": [["La", "2g", 0, 0.5, 0.2572], ["Rh", "1a", 0, 0, 0], ["Rh", "2g", 0, 0.5, 0.6252], ["Ir", "1b", 0.5, 0.5, 0], ["Si", "1c", 0.5, 0.5, 0.5], ["Si", "1d", 0, 0, 0.5], ["Si", "2g", 0, 0.5, 0.8744]], "relaxed_in": "r²SCAN", "starting_structure": "a calculated one from the Alexandria database"}, "values": {"plasma_frequency_eV": 4.02, "rms_fermi_velocity_1e5_m_per_s": 4.05, "resistivity_times_mean_free_path_1e-16_ohm_m2": 13.7, "lowest_plasma_frequency_eV": 2.15, "highest_plasma_frequency_eV": 4.68, "resistivity_times_mean_free_path_along_best_axis_1e-16_ohm_m2": 10.5, "resistivity_times_mean_free_path_along_worst_axis_1e-16_ohm_m2": 34.9}, "ground_state": {"method": "r²SCAN", "program": "dft", "energy_above_hull_meV_per_atom": 47, "magnetic_order": "none"}, "notes_on_the_results": {"notes": ["The plasma frequency is 4.68 eV in the ab plane and 2.15 along c, with a root mean square of 4.02. On their own k-mesh, these sums have 0.66 states per eV and atom at the Fermi level.", "The resistivity times λ is 10.5 × 10⁻¹⁶ Ω m² in the ab plane and 34.9 along c, with a harmonic mean of 13.7.", "The remaining notes are on the crystal's structure and ground state.", "Another structure of this formula, one built by analogy with a form of Nd₂RuRh₃Si₄, in space group P-4m2 too but with its atoms arranged differently, lies 47 meV per atom below the crystal."]}, "run_times": {"this_property": ["r²SCAN single point with band energies (10 atoms, 256 k-points, bands at 56 k-points): 33 s on 4 vCPUs (Intel Xeon).", "r²SCAN single point with band energies, 2 runs (10 atoms, 256 k-points): 13 s (bands at 126 k-points) and 15 s (bands at 320 k-points) on 16 vCPUs.", "BoltzTraP2, band interpolation and Boltzmann transport, 2 runs (10 atoms, 8 bands): 3 s (126 irreducible k-points) and 4 s (56 irreducible k-points) on 4 vCPUs (AMD EPYC).", "Together these used 10 vCPU-minutes."]}}